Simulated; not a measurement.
{"formula": "Cu2ZnGeS4", "space_group": "Pmn2_1", "property": "spontaneous polarisation and its reversal", "method": {"name": "r²SCAN, with a search for a non-polar structure from which the Berry phase could be followed, at 0 K", "program": "The DFT code, with our own scripts for that search"}, "notes": ["The reference was relaxed with its symmetry held, and is given with its own axes, origin and order of sites.", "The remaining notes are on the crystal's structure and ground state.", "A real form can lie above another if it is made at high pressure or temperature. DFT can also misrank two forms, as r²SCAN puts rutile above anatase, and hcp Co above bcc.", "r²SCAN puts Cu's and Ag's filled d levels too high, so such a compound's gap is typically 0.6 to 1.1 eV too narrow, and can close."], "caution": "Some of these results are doubtful; see the notes after them.", "values": {"spontaneous_polarisation_μC_per_cm2": null, "switching_barrier_upper_bound_meV_per_atom": null, "polar_well_depth_upper_bound_meV_per_atom": null, "ideal_switching_field_upper_bound_MV_per_cm": null, "reference_energy_above_the_crystal_meV_per_atom": 227, "reference_structure": {"space_group": "Pmmn", "origin_choice": 2, "cell": {"a": 5.904, "b": 7.727, "c": 6.727}, "sites": [["Cu", "4e", 0.25, 0.506, 0.1726], ["Zn", "2a", 0.25, 0.25, 0.6547], ["Ge", "2b", 0.25, 0.75, 0.6705], ["S", "2a", 0.25, 0.25, 0.3222], ["S", "2b", 0.25, 0.75, 0.3415], ["S", "4e", 0.25, 0.5044, 0.8432]]}}, "structure": {"cell": {"a": 7.414, "b": 6.48, "c": 6.171}, "sites": [["Cu", "4b", 0.2493, 0.1699, 0], ["Zn", "2a", 0, 0.3437, 0.4921], ["Ge", "2a", 0, 0.6671, 0.9923], ["S", "2a", 0, 0.3409, 0.872], ["S", "2a", 0, 0.6781, 0.3569], ["S", "4b", 0.244, 0.8378, 0.8684]], "relaxed_in": "r²SCAN", "starting_structure": "a calculated one from the Materials Project"}, "ground_state": {"method": "r²SCAN", "program": "dft", "energy_above_hull_meV_per_atom": 6, "magnetic_order": "none"}, "notes_on_the_results": {"notes": ["No polarisation or barrier is given. The reference is a non-polar structure halfway to the reversed crystal, but it has no gap, or one under 0.15 eV, in r²SCAN (whose gaps are usually too narrow). Routes that move the atoms far, as a large turn of a group does, or that shear the cell much, as sliding layers do, aren't tried.", "With no path to it, a reference this high says little of how firmly the crystal is polar, and no depth is given for the polar well.", "The remaining notes are on the crystal's structure and ground state.", "The crystal lies 6 meV per atom above another structure of this formula, one from our own calculations in space group I-4."], "on_the_method": {"known_error": "In our tests on eight crystals a second program repeated the reference's energy within about 4 meV per atom, but those references all had sound paths to their crystals, and lay less than 200 meV per atom above them."}}, "run_times": {"this_property": ["r²SCAN relaxation, 2 runs (16 atoms): 12 s (144 k-points, 2 steps) and 96 s (72 k-points, 14 steps) on 16 vCPUs (AMD EPYC).", "r²SCAN single point with band energies (16 atoms, 72 k-points, bands at 95 k-points): 19 s on 16 vCPUs (Intel Xeon).", "r²SCAN single point with band energies, 2 runs (16 atoms, 72 k-points): 31 s (bands at 5 k-points) and 32 s (bands at 4 k-points) on 4 vCPUs (Intel Xeon).", "Together these used 38 vCPU-minutes."]}}